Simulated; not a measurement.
{"formula": "V(OH)F", "space_group": "P2_12_12_1", "property": "a calculation that gave no result", "of": {"calculation": "magnetocrystalline anisotropy", "settings": {"functional": "r2SCAN", "self-consistent": false}}, "method": {"name": "magnetocrystalline anisotropy, for the crystal as relaxed in r²SCAN+U (U = 1 eV on V)", "program": "dft"}, "notes": ["The remaining notes are on the crystal's structure and ground state.", "In our tests on oxides, the gap in r²SCAN with a U missed measured ones by 0.5 eV on average, and was about as often too wide as too narrow.", "r²SCAN+U can choose the wrong magnetic order, or give one to a crystal that really has none."], "structure": {"cell": {"a": 4.691, "b": 5.214, "c": 6.239}, "sites": [["V", "4a", 0.2455, 0.0049, 0.1252], ["O", "4a", 0.016, 0.3557, 0.1236], ["H", "4a", 0.1788, 0.4706, 0.1219], ["F", "4a", 0.0012, 0.3375, 0.6255]], "relaxed_in": "r²SCAN+U (U = 1 eV on V)", "starting_structure": "a calculated one from the Open Quantum Materials Database"}, "ground_state": {"method": "r²SCAN+U", "program": "dft", "energy_above_hull_meV_per_atom": 32, "magnetic_order": "antiferromagnetic"}, "notes_on_the_results": {"notes": ["The anisotropy is not settled, since the spins' response to spin–orbit coupling comes out unstable. An unstable response may be the method's fault, or the calculated collinear order may be no minimum."]}, "run_times": {"this_calculation": ["r²SCAN single point with force-theorem magnetic anisotropy, stopped by an error, 3 runs (32 atoms, 32 k-points, spin-polarised): 66 s to 2.1 min each on 16 vCPUs (Intel Xeon), summing to 5.2 min."]}}